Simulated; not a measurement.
{"material": "amorphous Si₆₉Al₂₅B₆ oxide", "family": "silicate glasses and oxynitrides", "design": {"base": "Si", "second": "Al", "second_percent": 25, "third": "B", "third_percent": 6, "fourth": null, "fourth_percent": 0, "nitrogen": 0}, "nominal_atomic_percent": {"Al": 8.79, "B": 2.11, "O": 64.85, "Si": 24.25}, "method": "One cell of this glass, which learned potentials quenched from the melt and DFT then relaxed. One cell's values scatter about the glass's. Springs kept the hot anions from pairing. So fast a quench leaves more disorder than a real glass has, and the composition may really crystallise or unmix. VASP then calculated the cells in r²SCAN+rVV10 at one k-point, without spin. A cell counts as relaxed if no force is over 0.15 eV/Å. A learned potential proposes how the ions follow a strain or a field, and directions in which it slides are pinned. That can leave one cell's modulus a fifth too high. The moduli are Voigt's averages, an upper bound. Neighbours are counted within 1.32 times the cation's usual distance to its three nearest anions, and their means are over the cations. The mean bond length averages each kind of bond's median. The formation energy is from the elements' crystals and molecules, whose runs had their own cutoff and k-meshes, with no correction. The electrons' responses are plain r²SCAN's. The spectrum is of independent electrons on a finer mesh, with the empty bands raised by HSE06's shift. Tauc's line is fitted where α is 30,000 to 200,000 per cm, and no gap is given where it ends well below the cells' lowest transitions. The index is at 633 nm, from ε∞ in a finite field, with that spectrum's dispersion.", "check_against_measurements": {"summary": "Against measurements on dense films and bulk glasses of oxides and oxynitrides, this method's mean error, and its root-mean-square error in a change, were: density 1% low and 5% (45 cases); Young's modulus 18% low and 21% (29 cases); index 1% high and 3% (34 cases); dielectric constant κ 3% low and 37% (76 cases); Tauc gap 13% low and 23% (31 cases, and 1 with no value). Over amorphous materials of all sorts, they were 1% high and 2% for 50 bond lengths, and 1% high and 13% for 53 coordination numbers. No formation energy or thermal conductivity was compared.", "properties": {"density": {"bar": "met", "least_change_taken_as_resolved": "12%"}, "Young's modulus": {"bar": "missed, with an error in a change of 21% (23% among films), against a bar of 11% and 64% for predicting no change", "least_change_taken_as_resolved": "26%"}, "refractive index": {"bar": "missed, with an error in a change of 4.1% among films, against a bar of 3.5% and 19% for predicting no change", "least_change_taken_as_resolved": "7%"}, "dielectric constant κ": {"bar": "missed, with an error in a change of 37% (45% among films), against a bar of 15% and 90% for predicting no change", "least_change_taken_as_resolved": "57%"}, "Tauc gap": {"bar": "missed, with an error in a change of 23%, against a bar of 9% and 39% for predicting no change", "least_change_taken_as_resolved": "26%"}, "mean bond length": {"bar": "missed, with an error in a change of 2.7% among films, against a bar of 2% and 22% for predicting no change", "least_change_taken_as_resolved": "4%"}, "mean coordination number": {"bar": "missed, with an error in a change of 13% (15% among films), against a bar of 10% and 69% for predicting no change", "least_change_taken_as_resolved": "17%"}}}, "atoms_in_the_cell": {"Al": 8, "B": 2, "O": 63, "Si": 24}, "density_g_per_cm3": 2.274, "youngs_modulus_gpa": 69.527, "mean_coordination": 3.971, "mean_bond_length_angstrom": 1.637, "formation_energy_ev_per_atom": -2.963, "static_dielectric_constant": 4.287, "refractive_index": 1.485, "tauc_gap_ev": 6.975, "bulk_modulus_gpa": 38.823, "shear_modulus_gpa": 28.933, "electronic_dielectric_constant": 2.181, "hse06_gap_between_levels_at_gamma_ev": 6.473, "failures": [], "structure_from_the_learned_potential": {"cubic_cell_side_angstrom": 11.217, "positions_angstrom": {"Al": [[0.051, 9.084, 0.473], [2.503, 3.097, 7.977], [7.498, 0.453, 2.093], [5.53, 2.552, 3.504], [6.622, 8.997, 5.867], [3.745, 1.011, 9.149], [0.962, 5.064, 1.01], [3.995, 3.992, 1.65]], "B": [[10.08, 5.409, 10.2], [10.166, 1.242, 2.991]], "O": [[1.867, 8.619, 10.697], [3.03, 1.18, 0.538], [7.924, 5.784, 7.611], [6.738, 10.112, 2.142], [4.461, 4.507, 0.049], [9.803, 7.059, 3.812], [5.835, 4.0, 2.45], [7.831, 9.976, 6.601], [0.656, 5.579, 2.827], [2.067, 6.24, 9.335], [3.832, 3.814, 7.209], [7.735, 1.128, 7.828], [3.227, 4.944, 2.869], [7.316, 2.867, 9.804], [1.971, 6.403, 0.734], [6.274, 0.953, 3.434], [1.053, 10.366, 6.546], [8.547, 10.218, 9.201], [6.149, 5.828, 9.493], [4.175, 7.089, 10.677], [8.034, 7.742, 9.176], [0.969, 7.654, 4.465], [5.745, 5.341, 6.071], [10.683, 5.842, 9.041], [2.068, 5.437, 5.159], [9.302, 1.68, 11.012], [3.615, 10.4, 6.439], [5.16, 2.979, 5.088], [2.903, 2.569, 9.686], [1.165, 4.152, 7.981], [9.002, 0.619, 2.873], [10.762, 4.973, 0.07], [7.806, 5.839, 2.758], [10.987, 10.795, 0.58], [4.176, 10.857, 2.59], [7.428, 7.281, 5.249], [1.868, 0.845, 2.782], [10.111, 8.43, 10.614], [0.14, 8.164, 1.954], [3.087, 7.793, 5.929], [7.987, 3.833, 0.98], [0.898, 10.347, 9.053], [4.061, 2.323, 2.489], [2.075, 3.632, 0.873], [6.319, 6.049, 0.816], [5.386, 8.499, 6.989], [1.388, 3.26, 3.871], [6.951, 1.468, 0.829], [3.387, 10.723, 9.845], [8.35, 5.098, 5.158], [0.628, 1.842, 10.741], [8.708, 5.42, 10.179], [10.766, 1.868, 1.909], [10.885, 1.257, 4.169], [10.05, 0.083, 7.422], [0.902, 6.689, 7.035], [6.417, 3.288, 7.401], [5.35, 1.354, 8.857], [2.604, 1.243, 7.694], [2.117, 1.199, 5.269], [5.726, 9.688, 4.548], [10.342, 8.79, 8.001], [2.978, 8.692, 8.323]], "Si": [[8.469, 10.936, 7.722], [3.832, 8.831, 6.924], [7.9, 2.482, 0.037], [10.686, 1.15, 0.436], [1.76, 6.937, 5.695], [6.687, 2.138, 8.496], [1.917, 4.762, 3.728], [7.016, 4.901, 1.712], [8.414, 6.356, 4.124], [11.16, 10.177, 7.724], [2.098, 2.342, 11.091], [5.239, 5.852, 10.835], [7.27, 5.796, 6.179], [0.905, 5.7, 8.328], [5.664, 10.571, 3.242], [3.315, 0.906, 2.106], [5.223, 3.815, 6.443], [9.274, 8.761, 9.293], [7.697, 6.174, 9.163], [2.31, 9.648, 9.445], [1.222, 1.662, 4.016], [2.332, 0.157, 6.46], [2.558, 7.043, 10.643], [0.085, 7.196, 3.203]]}}, "structure_relaxed_by_dft": {"cubic_cell_side_angstrom": 11.191, "positions_angstrom": {"Al": [[0.065, 9.06, 0.464], [2.475, 3.088, 7.956], [7.475, 0.437, 2.091], [5.527, 2.534, 3.488], [6.618, 8.964, 5.851], [3.733, 1.013, 9.132], [0.943, 5.042, 1.026], [3.992, 3.979, 1.653]], "B": [[10.049, 5.398, 10.18], [10.141, 1.229, 2.99]], "O": [[1.846, 8.597, 10.676], [3.021, 1.175, 0.528], [7.903, 5.776, 7.59], [6.717, 10.068, 2.112], [4.448, 4.486, 0.048], [9.795, 7.034, 3.819], [5.832, 3.981, 2.442], [7.816, 9.963, 6.575], [0.664, 5.57, 2.837], [2.068, 6.215, 9.318], [3.801, 3.797, 7.178], [7.732, 1.152, 7.809], [3.241, 4.937, 2.872], [7.28, 2.876, 9.792], [1.956, 6.375, 0.743], [6.249, 0.923, 3.429], [1.068, 10.323, 6.515], [8.534, 10.211, 9.173], [6.118, 5.816, 9.464], [4.158, 7.081, 10.669], [8.001, 7.736, 9.162], [0.985, 7.655, 4.459], [5.712, 5.339, 6.048], [10.654, 5.859, 9.031], [2.077, 5.429, 5.163], [9.271, 1.672, 10.983], [3.634, 10.382, 6.436], [5.152, 2.961, 5.07], [2.893, 2.572, 9.659], [1.14, 4.145, 7.958], [8.98, 0.597, 2.861], [10.73, 4.949, 0.072], [7.791, 5.845, 2.749], [10.979, 10.77, 0.571], [4.156, 10.811, 2.578], [7.417, 7.268, 5.24], [1.858, 0.837, 2.774], [10.097, 8.414, 10.58], [0.145, 8.143, 1.942], [3.105, 7.784, 5.908], [7.993, 3.836, 0.984], [0.891, 10.321, 9.023], [4.055, 2.31, 2.483], [2.068, 3.621, 0.885], [6.297, 6.041, 0.817], [5.399, 8.469, 6.993], [1.389, 3.257, 3.861], [6.923, 1.481, 0.85], [3.373, 10.7, 9.83], [8.315, 5.071, 5.139], [0.621, 1.848, 10.704], [8.674, 5.407, 10.151], [10.741, 1.865, 1.906], [10.858, 1.256, 4.172], [10.039, 0.089, 7.385], [0.906, 6.699, 7.025], [6.394, 3.301, 7.384], [5.337, 1.35, 8.827], [2.585, 1.234, 7.686], [2.132, 1.198, 5.256], [5.71, 9.629, 4.53], [10.306, 8.765, 7.962], [2.974, 8.666, 8.307]], "Si": [[8.456, 10.928, 7.691], [3.845, 8.808, 6.918], [7.878, 2.485, 0.044], [10.659, 1.147, 0.43], [1.771, 6.934, 5.687], [6.67, 2.148, 8.476], [1.929, 4.758, 3.732], [7.008, 4.896, 1.71], [8.401, 6.343, 4.119], [11.138, 10.145, 7.687], [2.088, 2.344, 11.062], [5.216, 5.84, 10.81], [7.243, 5.778, 6.163], [0.896, 5.696, 8.308], [5.644, 10.512, 3.223], [3.305, 0.894, 2.096], [5.197, 3.811, 6.42], [9.251, 8.746, 9.268], [7.666, 6.167, 9.139], [2.3, 9.622, 9.423], [1.222, 1.661, 4.011], [2.339, 0.153, 6.445], [2.542, 7.022, 10.629], [0.098, 7.19, 3.201]]}}, "run_times": ["melt and quench on the learned potential PET-MAD-S 1.6 (with VASP's single points, to correct its pressure), 6 runs (97 to 102 atoms): 5,555 to 7,754 s each on 4 vCPUs (AMD EPYC).", "r²SCAN+rVV10 relaxation in VASP, 6 runs (97 to 102 atoms): 246 to 356 s each on 16 vCPUs (AMD EPYC, Intel Xeon).", "r²SCAN response to a field in VASP, 4 runs (97 to 102 atoms): 981 to 1,810 s each on 16 vCPUs (AMD EPYC, Intel Xeon).", "r²SCAN+rVV10 force constants in VASP, 4 runs (97 to 102 atoms): 355 to 779 s each on 16 vCPUs (AMD EPYC, Intel Xeon).", "r²SCAN+rVV10 elastic constants in VASP, 6 runs (97 to 102 atoms): 605 to 1,428 s each on 16 vCPUs (AMD EPYC, Intel Xeon).", "HSE06 levels in VASP, 4 runs (97 to 102 atoms): 80 to 209 s each on 16 vCPUs (AMD EPYC, Intel Xeon).", "r²SCAN optical spectrum in VASP, 4 runs (97 to 102 atoms): 375 to 2,052 s each on 16 vCPUs (AMD EPYC, Intel Xeon).", "r²SCAN response to a field in VASP (again, by damped steps, as the Born charges had missed their sum rule), 3 runs (97 to 102 atoms): 953 to 3,114 s each on 16 vCPUs (AMD EPYC, Intel Xeon)."]}